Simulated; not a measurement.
{"series": "A free film of monoclinic (P2₁/c) Hf0.5Zr0.5O2 with (111) faces, 5 layers of cations thick, at its crystal's own lattice, with both faces ended alike", "what_changes": "the ending", "about": "These values are gathered from the members' own records, and the series may have further members that aren't given here. A pair of members is compared in the methods that have both. The methods disagree on it if two put it in opposite orders, each by more than any stated margin, and it's otherwise too close to tell if one is within that margin. Signs are counted likewise. A percentage is null where the mean size is within the margin. Agreement between methods doesn't show that they're right.", "quantities": [{"quantity": "the film's gap, in eV", "methods_and_checks": [{"for": ["bare"], "about": "Single points, in VASP unless another code is named, on r²SCAN+rVV10 structures that the learned potential PET-MAD searched, at 0 K with static nuclei. One-shot HSE06 is HSE06's energy and levels on r²SCAN+rVV10's orbitals, without self-consistency. The crystals' ionisation energies in HSE06, one-shot or self-consistent, against 9 from photoemission on oxides and GaN: 7% off on average (our mark is 10%), and 3 are too large in size; the changes between them are 71% off (mark 50%), and 24 of 27 go the right way. This missed our marks. A search with twice the effort, from another seed, found a lower form, by over 0.02 J/m², in 0 of 40 bare films that keep their phase. The largest gain was 0.00 J/m², or 0% of their mean surface energy. The records give the forms so found, but a film with no such start may have missed as much. One-shot gaps are wider than self-consistent ones by 10% in TiO2, 32% in CeO2, and within 5% of them in our other compounds that had both."}, {"for": ["1 × (H2O taken up) on each face", "2 × (H2O taken up) on each face", "3 × (H2O taken up) on each face", "4 × (H2O taken up) on each face", "5 × (H2O taken up) on each face", "6 × (H2O taken up) on each face", "1 × (HF taken up) on each face", "4 × (HF taken up) on each face", "1 × (HCl taken up) on each face", "3 × (HCl taken up) on each face", "1 × (NH3 taken up) on each face", "3 × (NH3 taken up) on each face", "2 × (O replaced by NH) on each face", "4 × (O replaced by NH) on each face"], "about": "Single points, in VASP unless another code is named, on r²SCAN+rVV10 structures that the learned potential PET-MAD searched, at 0 K with static nuclei. One-shot HSE06 is HSE06's energy and levels on r²SCAN+rVV10's orbitals, without self-consistency. The crystals' ionisation energies in HSE06, one-shot or self-consistent, against 9 from photoemission on oxides and GaN: 7% off on average (our mark is 10%), and 3 are too large in size; the changes between them are 71% off (mark 50%), and 24 of 27 go the right way. This missed our marks. A search with twice the effort, from another seed, found a lower form, by over 0.02 J/m², in 3 of 34 films with an ending or moved ions that keep their phase. The largest gain was 0.09 J/m², or 8% of their mean surface energy. The records give the forms so found, but a film with no such start may have missed as much. With hydrogen on the faces, the levels depend on which of several nearly tied arrangements is lowest. In 33 of our first 94 watered films with several forms, those within 0.1 eV of each other differed by over 0.5 eV in the vacuum's step, and by up to 1.9 eV, or 30% of an ionisation energy. One-shot gaps are wider than self-consistent ones by 10% in TiO2, 32% in CeO2, and within 5% of them in our other compounds that had both."}, {"for": ["1 × (O replaced by 2 F) on each face", "2 × (O replaced by 2 F) on each face", "4 × (O replaced by 2 F) on each face", "1 × (O replaced by 2 Cl) on each face", "1 × (3 O replaced by 2 N) on each face", "1 × (O added as a peroxide) on each face", "4 × (O added as a peroxide) on each face"], "about": "Single points, in VASP unless another code is named, on r²SCAN+rVV10 structures that the learned potential PET-MAD searched, at 0 K with static nuclei. One-shot HSE06 is HSE06's energy and levels on r²SCAN+rVV10's orbitals, without self-consistency. The crystals' ionisation energies in HSE06, one-shot or self-consistent, against 9 from photoemission on oxides and GaN: 7% off on average (our mark is 10%), and 3 are too large in size; the changes between them are 71% off (mark 50%), and 24 of 27 go the right way. This missed our marks. A search with twice the effort, from another seed, found a lower form, by over 0.02 J/m², in 3 of 34 films with an ending or moved ions that keep their phase. The largest gain was 0.09 J/m², or 8% of their mean surface energy. The records give the forms so found, but a film with no such start may have missed as much. One-shot gaps are wider than self-consistent ones by 10% in TiO2, 32% in CeO2, and within 5% of them in our other compounds that had both."}], "members": [{"member": "bare", "r²SCAN+rVV10": 4.26, "one-shot HSE06": 5.46}, {"member": "1 × (H2O taken up) on each face", "r²SCAN+rVV10": 4.37, "one-shot HSE06": 5.56}, {"member": "2 × (H2O taken up) on each face", "r²SCAN+rVV10": 4.39, "one-shot HSE06": 5.58}, {"member": "3 × (H2O taken up) on each face", "r²SCAN+rVV10": 4.42, "one-shot HSE06": 5.6}, {"member": "4 × (H2O taken up) on each face", "r²SCAN+rVV10": 4.41, "one-shot HSE06": 5.59}, {"member": "5 × (H2O taken up) on each face", "note": "Some of its molecules are on no cation, and its levels depend on how those are turned, so they aren't compared."}, {"member": "6 × (H2O taken up) on each face", "note": "It lies on another cut of the crystal than the one that breaks the fewest bonds, on which it ended higher or left its phase. Its cut leaves part of a rumpled layer on each face, so each of its layers here joins parts of two. Like films may lie on either cut, and a difference between them can be mainly due to that. The bare film that its change counts from lies on another cut of the crystal, so that change includes rearranging the film from one cut to the other. Some of its molecules are on no cation, and its levels depend on how those are turned, so they aren't compared."}, {"member": "1 × (HF taken up) on each face", "r²SCAN+rVV10": 4.37, "one-shot HSE06": 5.56}, {"member": "4 × (HF taken up) on each face", "r²SCAN+rVV10": 4.36, "one-shot HSE06": 5.56}, {"member": "1 × (HCl taken up) on each face", "r²SCAN+rVV10": 4.1, "one-shot HSE06": 5.25}, {"member": "3 × (HCl taken up) on each face", "r²SCAN+rVV10": 3.41, "one-shot HSE06": 4.52}, {"member": "1 × (NH3 taken up) on each face", "r²SCAN+rVV10": 4.34, "one-shot HSE06": 5.54}, {"member": "3 × (NH3 taken up) on each face", "r²SCAN+rVV10": 3.85, "one-shot HSE06": 4.54}, {"member": "1 × (O replaced by 2 F) on each face", "r²SCAN+rVV10": 4.31, "one-shot HSE06": 5.5}, {"member": "2 × (O replaced by 2 F) on each face", "r²SCAN+rVV10": 4.41, "one-shot HSE06": 5.61}, {"member": "4 × (O replaced by 2 F) on each face", "note": "It was cut through a plane of cations, which left at least one face grooved or stepped, with its outer plane only partly filled. Its layers here are equal groups of cations in order of their heights as cut, and one may span two planes. It lies on another cut of the crystal than the one that breaks the fewest bonds, on which it ended higher or left its phase. Like films may lie on either cut, and a difference between them can be mainly due to that. The bare film that its change counts from lies on another cut of the crystal, so that change includes rearranging the film from one cut to the other. Its cut leaves two unlike faces.", "r²SCAN+rVV10": 4.32, "one-shot HSE06": 5.53}, {"member": "1 × (O replaced by 2 Cl) on each face", "r²SCAN+rVV10": 3.73, "one-shot HSE06": 4.86}, {"member": "2 × (O replaced by NH) on each face", "r²SCAN+rVV10": 4.15, "one-shot HSE06": 5.24}, {"member": "4 × (O replaced by NH) on each face", "r²SCAN+rVV10": 3.77, "one-shot HSE06": 4.77}, {"member": "1 × (3 O replaced by 2 N) on each face", "r²SCAN+rVV10": 4.07, "one-shot HSE06": 5.04}, {"member": "1 × (O added as a peroxide) on each face", "r²SCAN+rVV10": 3.49, "one-shot HSE06": 4.84}, {"member": "4 × (O added as a peroxide) on each face", "r²SCAN+rVV10": 3.67, "one-shot HSE06": 5.14}], "agreement": {"margin": 0.05, "one-shot HSE06 against r²SCAN+rVV10": {"on_each_member's_sign": {"agree": 20, "disagree": 0}, "on_each_pair's_order": {"agree": 142, "disagree": 8, "too_close_to_tell": 40}, "mean_difference": 1.15, "mean_absolute_difference_as_percent_of_the_mean_size": 28.1, "mean_absolute_difference_in_changes_between_members_as_percent_of_their_mean_size": 40.1}}}, {"quantity": "the crystal's ionisation energy through the film's faces, as their mean, in eV", "methods_and_checks": [{"for": ["bare"], "about": "Single points, in VASP unless another code is named, on r²SCAN+rVV10 structures that the learned potential PET-MAD searched, at 0 K with static nuclei. One-shot HSE06 is HSE06's energy and levels on r²SCAN+rVV10's orbitals, without self-consistency. The crystals' ionisation energies in HSE06, one-shot or self-consistent, against 9 from photoemission on oxides and GaN: 7% off on average (our mark is 10%), and 3 are too large in size; the changes between them are 71% off (mark 50%), and 24 of 27 go the right way. This missed our marks. A search with twice the effort, from another seed, found a lower form, by over 0.02 J/m², in 0 of 40 bare films that keep their phase. The largest gain was 0.00 J/m², or 0% of their mean surface energy. The records give the forms so found, but a film with no such start may have missed as much. One-shot gaps are wider than self-consistent ones by 10% in TiO2, 32% in CeO2, and within 5% of them in our other compounds that had both."}, {"for": ["1 × (H2O taken up) on each face", "2 × (H2O taken up) on each face", "3 × (H2O taken up) on each face", "4 × (H2O taken up) on each face", "5 × (H2O taken up) on each face", "6 × (H2O taken up) on each face", "1 × (HF taken up) on each face", "4 × (HF taken up) on each face", "1 × (HCl taken up) on each face", "3 × (HCl taken up) on each face", "1 × (NH3 taken up) on each face", "3 × (NH3 taken up) on each face", "2 × (O replaced by NH) on each face", "4 × (O replaced by NH) on each face"], "about": "Single points, in VASP unless another code is named, on r²SCAN+rVV10 structures that the learned potential PET-MAD searched, at 0 K with static nuclei. One-shot HSE06 is HSE06's energy and levels on r²SCAN+rVV10's orbitals, without self-consistency. The crystals' ionisation energies in HSE06, one-shot or self-consistent, against 9 from photoemission on oxides and GaN: 7% off on average (our mark is 10%), and 3 are too large in size; the changes between them are 71% off (mark 50%), and 24 of 27 go the right way. This missed our marks. A search with twice the effort, from another seed, found a lower form, by over 0.02 J/m², in 3 of 34 films with an ending or moved ions that keep their phase. The largest gain was 0.09 J/m², or 8% of their mean surface energy. The records give the forms so found, but a film with no such start may have missed as much. With hydrogen on the faces, the levels depend on which of several nearly tied arrangements is lowest. In 33 of our first 94 watered films with several forms, those within 0.1 eV of each other differed by over 0.5 eV in the vacuum's step, and by up to 1.9 eV, or 30% of an ionisation energy. One-shot gaps are wider than self-consistent ones by 10% in TiO2, 32% in CeO2, and within 5% of them in our other compounds that had both."}, {"for": ["1 × (O replaced by 2 F) on each face", "2 × (O replaced by 2 F) on each face", "4 × (O replaced by 2 F) on each face", "1 × (O replaced by 2 Cl) on each face", "1 × (3 O replaced by 2 N) on each face", "1 × (O added as a peroxide) on each face", "4 × (O added as a peroxide) on each face"], "about": "Single points, in VASP unless another code is named, on r²SCAN+rVV10 structures that the learned potential PET-MAD searched, at 0 K with static nuclei. One-shot HSE06 is HSE06's energy and levels on r²SCAN+rVV10's orbitals, without self-consistency. The crystals' ionisation energies in HSE06, one-shot or self-consistent, against 9 from photoemission on oxides and GaN: 7% off on average (our mark is 10%), and 3 are too large in size; the changes between them are 71% off (mark 50%), and 24 of 27 go the right way. This missed our marks. A search with twice the effort, from another seed, found a lower form, by over 0.02 J/m², in 3 of 34 films with an ending or moved ions that keep their phase. The largest gain was 0.09 J/m², or 8% of their mean surface energy. The records give the forms so found, but a film with no such start may have missed as much. One-shot gaps are wider than self-consistent ones by 10% in TiO2, 32% in CeO2, and within 5% of them in our other compounds that had both."}], "members": [{"member": "bare", "r²SCAN+rVV10": 7.28, "one-shot HSE06": 8.01}, {"member": "1 × (H2O taken up) on each face", "r²SCAN+rVV10": 7.09, "one-shot HSE06": 7.82}, {"member": "2 × (H2O taken up) on each face", "r²SCAN+rVV10": 6.86, "one-shot HSE06": 7.59}, {"member": "3 × (H2O taken up) on each face", "r²SCAN+rVV10": 6.71, "one-shot HSE06": 7.44}, {"member": "4 × (H2O taken up) on each face", "r²SCAN+rVV10": 6.35, "one-shot HSE06": 7.08}, {"member": "5 × (H2O taken up) on each face", "note": "Some of its molecules are on no cation, and its levels depend on how those are turned, so they aren't compared."}, {"member": "6 × (H2O taken up) on each face", "note": "It lies on another cut of the crystal than the one that breaks the fewest bonds, on which it ended higher or left its phase. Its cut leaves part of a rumpled layer on each face, so each of its layers here joins parts of two. Like films may lie on either cut, and a difference between them can be mainly due to that. The bare film that its change counts from lies on another cut of the crystal, so that change includes rearranging the film from one cut to the other. Some of its molecules are on no cation, and its levels depend on how those are turned, so they aren't compared."}, {"member": "1 × (HF taken up) on each face", "r²SCAN+rVV10": 7.69, "one-shot HSE06": 8.42}, {"member": "4 × (HF taken up) on each face", "r²SCAN+rVV10": 7.86, "one-shot HSE06": 8.59}, {"member": "1 × (HCl taken up) on each face", "r²SCAN+rVV10": 8.1, "one-shot HSE06": 8.83}, {"member": "3 × (HCl taken up) on each face", "r²SCAN+rVV10": 9.05, "one-shot HSE06": 9.78}, {"member": "1 × (NH3 taken up) on each face", "r²SCAN+rVV10": 6.09, "one-shot HSE06": 6.82}, {"member": "3 × (NH3 taken up) on each face", "r²SCAN+rVV10": 4.5, "one-shot HSE06": 5.23}, {"member": "1 × (O replaced by 2 F) on each face", "r²SCAN+rVV10": 7.97, "one-shot HSE06": 8.7}, {"member": "2 × (O replaced by 2 F) on each face", "r²SCAN+rVV10": 8.49, "one-shot HSE06": 9.22}, {"member": "4 × (O replaced by 2 F) on each face", "note": "It was cut through a plane of cations, which left at least one face grooved or stepped, with its outer plane only partly filled. Its layers here are equal groups of cations in order of their heights as cut, and one may span two planes. It lies on another cut of the crystal than the one that breaks the fewest bonds, on which it ended higher or left its phase. Like films may lie on either cut, and a difference between them can be mainly due to that. The bare film that its change counts from lies on another cut of the crystal, so that change includes rearranging the film from one cut to the other. Its cut leaves two unlike faces.", "r²SCAN+rVV10": 9.04, "one-shot HSE06": 9.77}, {"member": "1 × (O replaced by 2 Cl) on each face", "r²SCAN+rVV10": 8.32, "one-shot HSE06": 9.05}, {"member": "2 × (O replaced by NH) on each face", "r²SCAN+rVV10": 6.31, "one-shot HSE06": 7.04}, {"member": "4 × (O replaced by NH) on each face", "r²SCAN+rVV10": 5.65, "one-shot HSE06": 6.38}, {"member": "1 × (3 O replaced by 2 N) on each face", "r²SCAN+rVV10": 6.64, "one-shot HSE06": 7.37}, {"member": "1 × (O added as a peroxide) on each face", "r²SCAN+rVV10": 7.52, "one-shot HSE06": 8.25}, {"member": "4 × (O added as a peroxide) on each face", "r²SCAN+rVV10": 7.84, "one-shot HSE06": 8.57}], "agreement": {"margin": 0.05, "one-shot HSE06 against r²SCAN+rVV10": {"on_each_member's_sign": {"agree": 20, "disagree": 0}, "on_each_pair's_order": {"agree": 187, "disagree": 0, "too_close_to_tell": 3}, "mean_difference": 0.73, "mean_absolute_difference_as_percent_of_the_mean_size": 10.0, "mean_absolute_difference_in_changes_between_members_as_percent_of_their_mean_size": 0.0}}}, {"quantity": "the mean surface stress, in N/m", "methods_and_checks": [{"for": ["bare"], "about": "Single points, in VASP unless another code is named, on r²SCAN+rVV10 structures that the learned potential PET-MAD searched, at 0 K with static nuclei. One-shot HSE06 is HSE06's energy and levels on r²SCAN+rVV10's orbitals, without self-consistency. It hasn't been checked against measurements. A search with twice the effort, from another seed, found a lower form, by over 0.02 J/m², in 0 of 40 bare films that keep their phase. The largest gain was 0.00 J/m², or 0% of their mean surface energy. The records give the forms so found, but a film with no such start may have missed as much."}, {"for": ["1 × (H2O taken up) on each face", "2 × (H2O taken up) on each face", "3 × (H2O taken up) on each face", "4 × (H2O taken up) on each face", "5 × (H2O taken up) on each face", "6 × (H2O taken up) on each face", "1 × (HF taken up) on each face", "4 × (HF taken up) on each face", "1 × (HCl taken up) on each face", "3 × (HCl taken up) on each face", "1 × (NH3 taken up) on each face", "3 × (NH3 taken up) on each face", "1 × (O replaced by 2 F) on each face", "2 × (O replaced by 2 F) on each face", "4 × (O replaced by 2 F) on each face", "1 × (O replaced by 2 Cl) on each face", "2 × (O replaced by NH) on each face", "4 × (O replaced by NH) on each face", "1 × (3 O replaced by 2 N) on each face", "1 × (O added as a peroxide) on each face", "4 × (O added as a peroxide) on each face"], "about": "Single points, in VASP unless another code is named, on r²SCAN+rVV10 structures that the learned potential PET-MAD searched, at 0 K with static nuclei. One-shot HSE06 is HSE06's energy and levels on r²SCAN+rVV10's orbitals, without self-consistency. It hasn't been checked against measurements. A search with twice the effort, from another seed, found a lower form, by over 0.02 J/m², in 3 of 34 films with an ending or moved ions that keep their phase. The largest gain was 0.09 J/m², or 8% of their mean surface energy. The records give the forms so found, but a film with no such start may have missed as much."}], "members": [{"member": "bare", "r²SCAN+rVV10": 3.25}, {"member": "1 × (H2O taken up) on each face", "r²SCAN+rVV10": 2.8}, {"member": "2 × (H2O taken up) on each face", "r²SCAN+rVV10": 2.31}, {"member": "3 × (H2O taken up) on each face", "r²SCAN+rVV10": 0.7}, {"member": "4 × (H2O taken up) on each face", "r²SCAN+rVV10": 0.31}, {"member": "5 × (H2O taken up) on each face", "note": "Some of its molecules are on no cation, and its levels depend on how those are turned, so they aren't compared.", "r²SCAN+rVV10": -0.36}, {"member": "6 × (H2O taken up) on each face", "note": "It lies on another cut of the crystal than the one that breaks the fewest bonds, on which it ended higher or left its phase. Its cut leaves part of a rumpled layer on each face, so each of its layers here joins parts of two. Like films may lie on either cut, and a difference between them can be mainly due to that. The bare film that its change counts from lies on another cut of the crystal, so that change includes rearranging the film from one cut to the other. Some of its molecules are on no cation, and its levels depend on how those are turned, so they aren't compared.", "r²SCAN+rVV10": -0.53}, {"member": "1 × (HF taken up) on each face", "r²SCAN+rVV10": 2.72}, {"member": "4 × (HF taken up) on each face", "r²SCAN+rVV10": -0.83}, {"member": "1 × (HCl taken up) on each face", "r²SCAN+rVV10": 2.48}, {"member": "3 × (HCl taken up) on each face", "r²SCAN+rVV10": -1.56}, {"member": "1 × (NH3 taken up) on each face", "r²SCAN+rVV10": 2.99}, {"member": "3 × (NH3 taken up) on each face", "r²SCAN+rVV10": 1.39}, {"member": "1 × (O replaced by 2 F) on each face", "r²SCAN+rVV10": 3.23}, {"member": "2 × (O replaced by 2 F) on each face", "r²SCAN+rVV10": 1.78}, {"member": "4 × (O replaced by 2 F) on each face", "note": "It was cut through a plane of cations, which left at least one face grooved or stepped, with its outer plane only partly filled. Its layers here are equal groups of cations in order of their heights as cut, and one may span two planes. It lies on another cut of the crystal than the one that breaks the fewest bonds, on which it ended higher or left its phase. Like films may lie on either cut, and a difference between them can be mainly due to that. The bare film that its change counts from lies on another cut of the crystal, so that change includes rearranging the film from one cut to the other. Its cut leaves two unlike faces.", "r²SCAN+rVV10": 1.37}, {"member": "1 × (O replaced by 2 Cl) on each face", "r²SCAN+rVV10": 2.69}, {"member": "2 × (O replaced by NH) on each face", "r²SCAN+rVV10": 2.85}, {"member": "4 × (O replaced by NH) on each face", "r²SCAN+rVV10": 2.04}, {"member": "1 × (3 O replaced by 2 N) on each face", "r²SCAN+rVV10": 3.6}, {"member": "1 × (O added as a peroxide) on each face", "r²SCAN+rVV10": 2.99}, {"member": "4 × (O added as a peroxide) on each face", "r²SCAN+rVV10": -0.47}]}, {"quantity": "the mean surface energy of its two faces, against free H2O at 0 K, in J/m²", "methods_and_checks": ["Single points, in VASP unless another code is named, on r²SCAN+rVV10 structures that the learned potential PET-MAD searched, at 0 K with static nuclei. One-shot HSE06 is HSE06's energy and levels on r²SCAN+rVV10's orbitals, without self-consistency. r²SCAN+rVV10's adsorption energies of water, with no vibrations, against 10 heats measured on oxides' powders: 39% off on average (our mark is 25%), and 10 are too large in size; the changes between them are 59% off (mark 50%), and 26 of 33 go the right way. This missed our marks. r²SCAN+rVV10's adsorption energies of water and ammonia, with no vibrations, against 6 from thermal desorption off single faces of TiO2 and MgO: 24% off on average (our mark is 25%), and 5 are too large in size; the changes between them are 40% off (mark 50%), and 6 of 6 go the right way. This met our marks. r²SCAN+rVV10's surface energies with water, against 7 measured on powders: 62% off on average (our mark is 25%), and 0 are too large in size; the changes between them are 92% off (mark 50%), and 13 of 17 go the right way. This missed our marks. A search with twice the effort, from another seed, found a lower form, by over 0.02 J/m², in 3 of 34 films with an ending or moved ions that keep their phase. The largest gain was 0.09 J/m², or 8% of their mean surface energy. The records give the forms so found, but a film with no such start may have missed as much."], "members": [{"member": "1 × (H2O taken up) on each face", "r²SCAN+rVV10": 1.052, "r²SCAN": 0.865, "PBEsol": 0.802, "LDA": 0.907, "one-shot HSE06": 0.806}, {"member": "2 × (H2O taken up) on each face", "r²SCAN+rVV10": 0.493, "r²SCAN": 0.36, "PBEsol": 0.289, "LDA": 0.244, "one-shot HSE06": 0.363}, {"member": "3 × (H2O taken up) on each face", "r²SCAN+rVV10": 0.119, "r²SCAN": 0.035, "PBEsol": -0.025, "LDA": -0.205, "one-shot HSE06": 0.093}, {"member": "4 × (H2O taken up) on each face", "r²SCAN+rVV10": -0.161, "r²SCAN": -0.193, "PBEsol": -0.235, "LDA": -0.524, "one-shot HSE06": -0.068}, {"member": "5 × (H2O taken up) on each face", "note": "Some of its molecules are on no cation, and its levels depend on how those are turned, so they aren't compared.", "r²SCAN+rVV10": -0.439, "r²SCAN": -0.438, "PBEsol": -0.533, "LDA": -0.952, "one-shot HSE06": -0.286}, {"member": "6 × (H2O taken up) on each face", "note": "It lies on another cut of the crystal than the one that breaks the fewest bonds, on which it ended higher or left its phase. Its cut leaves part of a rumpled layer on each face, so each of its layers here joins parts of two. Like films may lie on either cut, and a difference between them can be mainly due to that. The bare film that its change counts from lies on another cut of the crystal, so that change includes rearranging the film from one cut to the other. Some of its molecules are on no cation, and its levels depend on how those are turned, so they aren't compared.", "r²SCAN+rVV10": -0.731, "r²SCAN": -0.692, "PBEsol": -0.78, "LDA": -1.321, "one-shot HSE06": -0.472}], "agreement": {"margin": 0.02, "all methods": {"on_each_member's_sign": {"agree": 5, "disagree": 1}, "on_each_pair's_order": {"agree": 15, "disagree": 0}}, "r²SCAN against r²SCAN+rVV10": {"on_each_member's_sign": {"agree": 6, "disagree": 0}, "on_each_pair's_order": {"agree": 15, "disagree": 0}, "mean_difference": -0.066, "mean_absolute_difference_as_percent_of_the_mean_size": 15.9, "mean_absolute_difference_in_changes_between_members_as_percent_of_their_mean_size": 13.2}, "PBEsol against r²SCAN+rVV10": {"on_each_member's_sign": {"agree": 5, "disagree": 1}, "on_each_pair's_order": {"agree": 15, "disagree": 0}, "mean_difference": -0.136, "mean_absolute_difference_as_percent_of_the_mean_size": 27.2, "mean_absolute_difference_in_changes_between_members_as_percent_of_their_mean_size": 12.1}, "LDA against r²SCAN+rVV10": {"on_each_member's_sign": {"agree": 5, "disagree": 1}, "on_each_pair's_order": {"agree": 15, "disagree": 0}, "mean_difference": -0.364, "mean_absolute_difference_as_percent_of_the_mean_size": 72.9, "mean_absolute_difference_in_changes_between_members_as_percent_of_their_mean_size": 25.5}, "one-shot HSE06 against r²SCAN+rVV10": {"on_each_member's_sign": {"agree": 6, "disagree": 0}, "on_each_pair's_order": {"agree": 15, "disagree": 0}, "mean_difference": 0.0172, "mean_absolute_difference_as_percent_of_the_mean_size": 30.3, "mean_absolute_difference_in_changes_between_members_as_percent_of_their_mean_size": 29.1}}}, {"quantity": "the film's energy over the compound's usual crystal, against free H2O at 0 K, in meV per cation", "methods_and_checks": ["Single points, in VASP unless another code is named, on r²SCAN+rVV10 structures that the learned potential PET-MAD searched, at 0 K with static nuclei. One-shot HSE06 is HSE06's energy and levels on r²SCAN+rVV10's orbitals, without self-consistency. r²SCAN+rVV10's adsorption energies of water, with no vibrations, against 10 heats measured on oxides' powders: 39% off on average (our mark is 25%), and 10 are too large in size; the changes between them are 59% off (mark 50%), and 26 of 33 go the right way. This missed our marks. r²SCAN+rVV10's adsorption energies of water and ammonia, with no vibrations, against 6 from thermal desorption off single faces of TiO2 and MgO: 24% off on average (our mark is 25%), and 5 are too large in size; the changes between them are 40% off (mark 50%), and 6 of 6 go the right way. This met our marks. r²SCAN+rVV10's surface energies with water, against 7 measured on powders: 62% off on average (our mark is 25%), and 0 are too large in size; the changes between them are 92% off (mark 50%), and 13 of 17 go the right way. This missed our marks. A search with twice the effort, from another seed, found a lower form, by over 0.02 J/m², in 3 of 34 films with an ending or moved ions that keep their phase. The largest gain was 0.09 J/m², or 8% of their mean surface energy. The records give the forms so found, but a film with no such start may have missed as much."], "members": [{"member": "1 × (H2O taken up) on each face", "r²SCAN+rVV10": 321.8, "r²SCAN": 264.4, "PBEsol": 245.3, "LDA": 277.2, "one-shot HSE06": 246.4}, {"member": "2 × (H2O taken up) on each face", "r²SCAN+rVV10": 150.8, "r²SCAN": 109.9, "PBEsol": 88.4, "LDA": 74.7, "one-shot HSE06": 111.1}, {"member": "3 × (H2O taken up) on each face", "r²SCAN+rVV10": 36.2, "r²SCAN": 10.7, "PBEsol": -7.5, "LDA": -62.8, "one-shot HSE06": 28.5}, {"member": "4 × (H2O taken up) on each face", "r²SCAN+rVV10": -49.1, "r²SCAN": -58.9, "PBEsol": -71.9, "LDA": -160.3, "one-shot HSE06": -20.7}, {"member": "5 × (H2O taken up) on each face", "note": "Some of its molecules are on no cation, and its levels depend on how those are turned, so they aren't compared.", "r²SCAN+rVV10": -134.3, "r²SCAN": -133.9, "PBEsol": -163.0, "LDA": -291.1, "one-shot HSE06": -87.3}, {"member": "6 × (H2O taken up) on each face", "note": "It lies on another cut of the crystal than the one that breaks the fewest bonds, on which it ended higher or left its phase. Its cut leaves part of a rumpled layer on each face, so each of its layers here joins parts of two. Like films may lie on either cut, and a difference between them can be mainly due to that. The bare film that its change counts from lies on another cut of the crystal, so that change includes rearranging the film from one cut to the other. Some of its molecules are on no cation, and its levels depend on how those are turned, so they aren't compared.", "r²SCAN+rVV10": -223.5, "r²SCAN": -211.5, "PBEsol": -238.5, "LDA": -403.8, "one-shot HSE06": -144.3}], "agreement": {"margin": 3.0, "all methods": {"on_each_member's_sign": {"agree": 5, "disagree": 1}, "on_each_pair's_order": {"agree": 15, "disagree": 0}}, "r²SCAN against r²SCAN+rVV10": {"on_each_member's_sign": {"agree": 6, "disagree": 0}, "on_each_pair's_order": {"agree": 15, "disagree": 0}, "mean_difference": -20.2, "mean_absolute_difference_as_percent_of_the_mean_size": 15.9, "mean_absolute_difference_in_changes_between_members_as_percent_of_their_mean_size": 13.3}, "PBEsol against r²SCAN+rVV10": {"on_each_member's_sign": {"agree": 5, "disagree": 1}, "on_each_pair's_order": {"agree": 15, "disagree": 0}, "mean_difference": -41.5, "mean_absolute_difference_as_percent_of_the_mean_size": 27.2, "mean_absolute_difference_in_changes_between_members_as_percent_of_their_mean_size": 12.0}, "LDA against r²SCAN+rVV10": {"on_each_member's_sign": {"agree": 5, "disagree": 1}, "on_each_pair's_order": {"agree": 15, "disagree": 0}, "mean_difference": -111.0, "mean_absolute_difference_as_percent_of_the_mean_size": 72.9, "mean_absolute_difference_in_changes_between_members_as_percent_of_their_mean_size": 25.4}, "one-shot HSE06 against r²SCAN+rVV10": {"on_each_member's_sign": {"agree": 6, "disagree": 0}, "on_each_pair's_order": {"agree": 15, "disagree": 0}, "mean_difference": 5.3, "mean_absolute_difference_as_percent_of_the_mean_size": 30.3, "mean_absolute_difference_in_changes_between_members_as_percent_of_their_mean_size": 29.2}}}, {"quantity": "the energy of the change from the bare film, against free H2O at 0 K, in eV for each (H2O taken up)", "methods_and_checks": ["Single points, in VASP unless another code is named, on r²SCAN+rVV10 structures that the learned potential PET-MAD searched, at 0 K with static nuclei. One-shot HSE06 is HSE06's energy and levels on r²SCAN+rVV10's orbitals, without self-consistency. r²SCAN+rVV10's adsorption energies of water, with no vibrations, against 10 heats measured on oxides' powders: 39% off on average (our mark is 25%), and 10 are too large in size; the changes between them are 59% off (mark 50%), and 26 of 33 go the right way. This missed our marks. r²SCAN+rVV10's adsorption energies of water and ammonia, with no vibrations, against 6 from thermal desorption off single faces of TiO2 and MgO: 24% off on average (our mark is 25%), and 5 are too large in size; the changes between them are 40% off (mark 50%), and 6 of 6 go the right way. This met our marks. r²SCAN+rVV10's surface energies with water, against 7 measured on powders: 62% off on average (our mark is 25%), and 0 are too large in size; the changes between them are 92% off (mark 50%), and 13 of 17 go the right way. This missed our marks. A search with twice the effort, from another seed, found a lower form, by over 0.02 J/m², in 3 of 34 films with an ending or moved ions that keep their phase. The largest gain was 0.09 J/m², or 8% of their mean surface energy. The records give the forms so found, but a film with no such start may have missed as much."], "members": [{"member": "1 × (H2O taken up) on each face", "r²SCAN+rVV10": -1.807, "r²SCAN": -1.669, "PBEsol": -1.643, "LDA": -2.054, "one-shot HSE06": -1.492}, {"member": "2 × (H2O taken up) on each face", "r²SCAN+rVV10": -1.758, "r²SCAN": -1.607, "PBEsol": -1.606, "LDA": -2.04, "one-shot HSE06": -1.422}, {"member": "3 × (H2O taken up) on each face", "r²SCAN+rVV10": -1.554, "r²SCAN": -1.402, "PBEsol": -1.39, "LDA": -1.818, "one-shot HSE06": -1.224}, {"member": "4 × (H2O taken up) on each face", "r²SCAN+rVV10": -1.379, "r²SCAN": -1.225, "PBEsol": -1.204, "LDA": -1.607, "one-shot HSE06": -1.041}, {"member": "5 × (H2O taken up) on each face", "note": "Some of its molecules are on no cation, and its levels depend on how those are turned, so they aren't compared.", "r²SCAN+rVV10": -1.274, "r²SCAN": -1.13, "PBEsol": -1.145, "LDA": -1.547, "one-shot HSE06": -0.966}, {"member": "6 × (H2O taken up) on each face", "note": "It lies on another cut of the crystal than the one that breaks the fewest bonds, on which it ended higher or left its phase. Its cut leaves part of a rumpled layer on each face, so each of its layers here joins parts of two. Like films may lie on either cut, and a difference between them can be mainly due to that. The bare film that its change counts from lies on another cut of the crystal, so that change includes rearranging the film from one cut to the other. Some of its molecules are on no cation, and its levels depend on how those are turned, so they aren't compared.", "r²SCAN+rVV10": -1.21, "r²SCAN": -1.071, "PBEsol": -1.08, "LDA": -1.477, "one-shot HSE06": -0.9}], "agreement": {"margin": 0.03, "all methods": {"on_each_member's_sign": {"agree": 6, "disagree": 0}, "on_each_pair's_order": {"agree": 14, "disagree": 0, "too_close_to_tell": 1}}, "r²SCAN against r²SCAN+rVV10": {"on_each_member's_sign": {"agree": 6, "disagree": 0}, "on_each_pair's_order": {"agree": 15, "disagree": 0}, "mean_difference": 0.146, "mean_absolute_difference_as_percent_of_the_mean_size": 9.8, "mean_absolute_difference_in_changes_between_members_as_percent_of_their_mean_size": 2.7}, "PBEsol against r²SCAN+rVV10": {"on_each_member's_sign": {"agree": 6, "disagree": 0}, "on_each_pair's_order": {"agree": 15, "disagree": 0}, "mean_difference": 0.152, "mean_absolute_difference_as_percent_of_the_mean_size": 10.2, "mean_absolute_difference_in_changes_between_members_as_percent_of_their_mean_size": 7.5}, "LDA against r²SCAN+rVV10": {"on_each_member's_sign": {"agree": 6, "disagree": 0}, "on_each_pair's_order": {"agree": 14, "disagree": 0, "too_close_to_tell": 1}, "mean_difference": -0.26, "mean_absolute_difference_as_percent_of_the_mean_size": 17.4, "mean_absolute_difference_in_changes_between_members_as_percent_of_their_mean_size": 7.6}, "one-shot HSE06 against r²SCAN+rVV10": {"on_each_member's_sign": {"agree": 6, "disagree": 0}, "on_each_pair's_order": {"agree": 15, "disagree": 0}, "mean_difference": 0.323, "mean_absolute_difference_as_percent_of_the_mean_size": 21.6, "mean_absolute_difference_in_changes_between_members_as_percent_of_their_mean_size": 5.3}}}, {"quantity": "the mean surface energy of its two faces, against free HF at 0 K, in J/m²", "methods_and_checks": ["Single points, in VASP unless another code is named, on r²SCAN+rVV10 structures that the learned potential PET-MAD searched, at 0 K with static nuclei. One-shot HSE06 is HSE06's energy and levels on r²SCAN+rVV10's orbitals, without self-consistency. It hasn't been checked against measurements. A search with twice the effort, from another seed, found a lower form, by over 0.02 J/m², in 3 of 34 films with an ending or moved ions that keep their phase. The largest gain was 0.09 J/m², or 8% of their mean surface energy. The records give the forms so found, but a film with no such start may have missed as much."], "members": [{"member": "1 × (HF taken up) on each face", "r²SCAN+rVV10": 0.878, "r²SCAN": 0.679, "PBEsol": 0.649, "LDA": 0.772, "one-shot HSE06": 0.618}, {"member": "4 × (HF taken up) on each face", "r²SCAN+rVV10": -0.841, "r²SCAN": -0.916, "PBEsol": -0.833, "LDA": -1.09, "one-shot HSE06": -0.783}], "agreement": {"margin": 0.02, "all methods": {"on_each_member's_sign": {"agree": 2, "disagree": 0}, "on_each_pair's_order": {"agree": 1, "disagree": 0}}, "r²SCAN against r²SCAN+rVV10": {"on_each_member's_sign": {"agree": 2, "disagree": 0}, "on_each_pair's_order": {"agree": 1, "disagree": 0}, "mean_difference": -0.137, "mean_absolute_difference_as_percent_of_the_mean_size": 15.9, "mean_absolute_difference_in_changes_between_members_as_percent_of_their_mean_size": 7.2}, "PBEsol against r²SCAN+rVV10": {"on_each_member's_sign": {"agree": 2, "disagree": 0}, "on_each_pair's_order": {"agree": 1, "disagree": 0}, "mean_difference": -0.11, "mean_absolute_difference_as_percent_of_the_mean_size": 13.8, "mean_absolute_difference_in_changes_between_members_as_percent_of_their_mean_size": 13.8}, "LDA against r²SCAN+rVV10": {"on_each_member's_sign": {"agree": 2, "disagree": 0}, "on_each_pair's_order": {"agree": 1, "disagree": 0}, "mean_difference": -0.178, "mean_absolute_difference_as_percent_of_the_mean_size": 20.7, "mean_absolute_difference_in_changes_between_members_as_percent_of_their_mean_size": 8.3}, "one-shot HSE06 against r²SCAN+rVV10": {"on_each_member's_sign": {"agree": 2, "disagree": 0}, "on_each_pair's_order": {"agree": 1, "disagree": 0}, "mean_difference": -0.101, "mean_absolute_difference_as_percent_of_the_mean_size": 18.5, "mean_absolute_difference_in_changes_between_members_as_percent_of_their_mean_size": 18.5}}}, {"quantity": "the film's energy over the compound's usual crystal, against free HF at 0 K, in meV per cation", "methods_and_checks": ["Single points, in VASP unless another code is named, on r²SCAN+rVV10 structures that the learned potential PET-MAD searched, at 0 K with static nuclei. One-shot HSE06 is HSE06's energy and levels on r²SCAN+rVV10's orbitals, without self-consistency. It hasn't been checked against measurements. A search with twice the effort, from another seed, found a lower form, by over 0.02 J/m², in 3 of 34 films with an ending or moved ions that keep their phase. The largest gain was 0.09 J/m², or 8% of their mean surface energy. The records give the forms so found, but a film with no such start may have missed as much."], "members": [{"member": "1 × (HF taken up) on each face", "r²SCAN+rVV10": 268.4, "r²SCAN": 207.5, "PBEsol": 198.5, "LDA": 235.9, "one-shot HSE06": 188.9}, {"member": "4 × (HF taken up) on each face", "r²SCAN+rVV10": -257.2, "r²SCAN": -279.9, "PBEsol": -254.6, "LDA": -333.1, "one-shot HSE06": -239.4}], "agreement": {"margin": 3.0, "all methods": {"on_each_member's_sign": {"agree": 2, "disagree": 0}, "on_each_pair's_order": {"agree": 1, "disagree": 0}}, "r²SCAN against r²SCAN+rVV10": {"on_each_member's_sign": {"agree": 2, "disagree": 0}, "on_each_pair's_order": {"agree": 1, "disagree": 0}, "mean_difference": -41.8, "mean_absolute_difference_as_percent_of_the_mean_size": 15.9, "mean_absolute_difference_in_changes_between_members_as_percent_of_their_mean_size": 7.3}, "PBEsol against r²SCAN+rVV10": {"on_each_member's_sign": {"agree": 2, "disagree": 0}, "on_each_pair's_order": {"agree": 1, "disagree": 0}, "mean_difference": -33.6, "mean_absolute_difference_as_percent_of_the_mean_size": 13.8, "mean_absolute_difference_in_changes_between_members_as_percent_of_their_mean_size": 13.8}, "LDA against r²SCAN+rVV10": {"on_each_member's_sign": {"agree": 2, "disagree": 0}, "on_each_pair's_order": {"agree": 1, "disagree": 0}, "mean_difference": -54.2, "mean_absolute_difference_as_percent_of_the_mean_size": 20.6, "mean_absolute_difference_in_changes_between_members_as_percent_of_their_mean_size": 8.3}, "one-shot HSE06 against r²SCAN+rVV10": {"on_each_member's_sign": {"agree": 2, "disagree": 0}, "on_each_pair's_order": {"agree": 1, "disagree": 0}, "mean_difference": -30.8, "mean_absolute_difference_as_percent_of_the_mean_size": 18.5, "mean_absolute_difference_in_changes_between_members_as_percent_of_their_mean_size": 18.5}}}, {"quantity": "the energy of the change from the bare film, against free HF at 0 K, in eV for each (HF taken up)", "methods_and_checks": ["Single points, in VASP unless another code is named, on r²SCAN+rVV10 structures that the learned potential PET-MAD searched, at 0 K with static nuclei. One-shot HSE06 is HSE06's energy and levels on r²SCAN+rVV10's orbitals, without self-consistency. It hasn't been checked against measurements. A search with twice the effort, from another seed, found a lower form, by over 0.02 J/m², in 3 of 34 films with an ending or moved ions that keep their phase. The largest gain was 0.09 J/m², or 8% of their mean surface energy. The records give the forms so found, but a film with no such start may have missed as much."], "members": [{"member": "1 × (HF taken up) on each face", "r²SCAN+rVV10": -2.341, "r²SCAN": -2.237, "PBEsol": -2.111, "LDA": -2.468, "one-shot HSE06": -2.067}, {"member": "4 × (HF taken up) on each face", "r²SCAN+rVV10": -1.899, "r²SCAN": -1.778, "PBEsol": -1.66, "LDA": -2.039, "one-shot HSE06": -1.588}], "agreement": {"margin": 0.03, "all methods": {"on_each_member's_sign": {"agree": 2, "disagree": 0}, "on_each_pair's_order": {"agree": 1, "disagree": 0}}, "r²SCAN against r²SCAN+rVV10": {"on_each_member's_sign": {"agree": 2, "disagree": 0}, "on_each_pair's_order": {"agree": 1, "disagree": 0}, "mean_difference": 0.113, "mean_absolute_difference_as_percent_of_the_mean_size": 5.3, "mean_absolute_difference_in_changes_between_members_as_percent_of_their_mean_size": 3.8}, "PBEsol against r²SCAN+rVV10": {"on_each_member's_sign": {"agree": 2, "disagree": 0}, "on_each_pair's_order": {"agree": 1, "disagree": 0}, "mean_difference": 0.235, "mean_absolute_difference_as_percent_of_the_mean_size": 11.1, "mean_absolute_difference_in_changes_between_members_as_percent_of_their_mean_size": 2.0}, "LDA against r²SCAN+rVV10": {"on_each_member's_sign": {"agree": 2, "disagree": 0}, "on_each_pair's_order": {"agree": 1, "disagree": 0}, "mean_difference": -0.133, "mean_absolute_difference_as_percent_of_the_mean_size": 6.3, "mean_absolute_difference_in_changes_between_members_as_percent_of_their_mean_size": 2.9}, "one-shot HSE06 against r²SCAN+rVV10": {"on_each_member's_sign": {"agree": 2, "disagree": 0}, "on_each_pair's_order": {"agree": 1, "disagree": 0}, "mean_difference": 0.292, "mean_absolute_difference_as_percent_of_the_mean_size": 13.8, "mean_absolute_difference_in_changes_between_members_as_percent_of_their_mean_size": 8.4}}}, {"quantity": "the mean surface energy of its two faces, against free HCl at 0 K, in J/m²", "methods_and_checks": ["Single points, in VASP unless another code is named, on r²SCAN+rVV10 structures that the learned potential PET-MAD searched, at 0 K with static nuclei. One-shot HSE06 is HSE06's energy and levels on r²SCAN+rVV10's orbitals, without self-consistency. It hasn't been checked against measurements. A search with twice the effort, from another seed, found a lower form, by over 0.02 J/m², in 3 of 34 films with an ending or moved ions that keep their phase. The largest gain was 0.09 J/m², or 8% of their mean surface energy. The records give the forms so found, but a film with no such start may have missed as much."], "members": [{"member": "1 × (HCl taken up) on each face", "r²SCAN+rVV10": 0.969, "r²SCAN": 0.792, "PBEsol": 0.746, "LDA": 0.87, "one-shot HSE06": 0.717}, {"member": "3 × (HCl taken up) on each face", "r²SCAN+rVV10": 0.064, "r²SCAN": 0.025, "PBEsol": -0.011, "LDA": -0.175, "one-shot HSE06": 0.046}], "agreement": {"margin": 0.02, "all methods": {"on_each_member's_sign": {"agree": 1, "disagree": 1}, "on_each_pair's_order": {"agree": 1, "disagree": 0}}, "r²SCAN against r²SCAN+rVV10": {"on_each_member's_sign": {"agree": 2, "disagree": 0}, "on_each_pair's_order": {"agree": 1, "disagree": 0}, "mean_difference": -0.108, "mean_absolute_difference_as_percent_of_the_mean_size": 20.9, "mean_absolute_difference_in_changes_between_members_as_percent_of_their_mean_size": 15.2}, "PBEsol against r²SCAN+rVV10": {"on_each_member's_sign": {"agree": 1, "disagree": 0, "too_close_to_tell": 1}, "on_each_pair's_order": {"agree": 1, "disagree": 0}, "mean_difference": -0.149, "mean_absolute_difference_as_percent_of_the_mean_size": 28.8, "mean_absolute_difference_in_changes_between_members_as_percent_of_their_mean_size": 16.4}, "LDA against r²SCAN+rVV10": {"on_each_member's_sign": {"agree": 1, "disagree": 1}, "on_each_pair's_order": {"agree": 1, "disagree": 0}, "mean_difference": -0.169, "mean_absolute_difference_as_percent_of_the_mean_size": 32.7, "mean_absolute_difference_in_changes_between_members_as_percent_of_their_mean_size": 15.5}, "one-shot HSE06 against r²SCAN+rVV10": {"on_each_member's_sign": {"agree": 2, "disagree": 0}, "on_each_pair's_order": {"agree": 1, "disagree": 0}, "mean_difference": -0.135, "mean_absolute_difference_as_percent_of_the_mean_size": 26.1, "mean_absolute_difference_in_changes_between_members_as_percent_of_their_mean_size": 25.9}}}, {"quantity": "the film's energy over the compound's usual crystal, against free HCl at 0 K, in meV per cation", "methods_and_checks": ["Single points, in VASP unless another code is named, on r²SCAN+rVV10 structures that the learned potential PET-MAD searched, at 0 K with static nuclei. One-shot HSE06 is HSE06's energy and levels on r²SCAN+rVV10's orbitals, without self-consistency. It hasn't been checked against measurements. A search with twice the effort, from another seed, found a lower form, by over 0.02 J/m², in 3 of 34 films with an ending or moved ions that keep their phase. The largest gain was 0.09 J/m², or 8% of their mean surface energy. The records give the forms so found, but a film with no such start may have missed as much."], "members": [{"member": "1 × (HCl taken up) on each face", "r²SCAN+rVV10": 296.4, "r²SCAN": 242.0, "PBEsol": 228.1, "LDA": 266.0, "one-shot HSE06": 219.1}, {"member": "3 × (HCl taken up) on each face", "r²SCAN+rVV10": 19.5, "r²SCAN": 7.5, "PBEsol": -3.3, "LDA": -53.6, "one-shot HSE06": 14.0}], "agreement": {"margin": 3.0, "all methods": {"on_each_member's_sign": {"agree": 1, "disagree": 1}, "on_each_pair's_order": {"agree": 1, "disagree": 0}}, "r²SCAN against r²SCAN+rVV10": {"on_each_member's_sign": {"agree": 2, "disagree": 0}, "on_each_pair's_order": {"agree": 1, "disagree": 0}, "mean_difference": -33.2, "mean_absolute_difference_as_percent_of_the_mean_size": 21.0, "mean_absolute_difference_in_changes_between_members_as_percent_of_their_mean_size": 15.3}, "PBEsol against r²SCAN+rVV10": {"on_each_member's_sign": {"agree": 1, "disagree": 1}, "on_each_pair's_order": {"agree": 1, "disagree": 0}, "mean_difference": -45.5, "mean_absolute_difference_as_percent_of_the_mean_size": 28.8, "mean_absolute_difference_in_changes_between_members_as_percent_of_their_mean_size": 16.4}, "LDA against r²SCAN+rVV10": {"on_each_member's_sign": {"agree": 1, "disagree": 1}, "on_each_pair's_order": {"agree": 1, "disagree": 0}, "mean_difference": -51.7, "mean_absolute_difference_as_percent_of_the_mean_size": 32.8, "mean_absolute_difference_in_changes_between_members_as_percent_of_their_mean_size": 15.4}, "one-shot HSE06 against r²SCAN+rVV10": {"on_each_member's_sign": {"agree": 2, "disagree": 0}, "on_each_pair's_order": {"agree": 1, "disagree": 0}, "mean_difference": -41.4, "mean_absolute_difference_as_percent_of_the_mean_size": 26.2, "mean_absolute_difference_in_changes_between_members_as_percent_of_their_mean_size": 25.9}}}, {"quantity": "the energy of the change from the bare film, against free HCl at 0 K, in eV for each (HCl taken up)", "methods_and_checks": ["Single points, in VASP unless another code is named, on r²SCAN+rVV10 structures that the learned potential PET-MAD searched, at 0 K with static nuclei. One-shot HSE06 is HSE06's energy and levels on r²SCAN+rVV10's orbitals, without self-consistency. It hasn't been checked against measurements. A search with twice the effort, from another seed, found a lower form, by over 0.02 J/m², in 3 of 34 films with an ending or moved ions that keep their phase. The largest gain was 0.09 J/m², or 8% of their mean surface energy. The records give the forms so found, but a film with no such start may have missed as much."], "members": [{"member": "1 × (HCl taken up) on each face", "r²SCAN+rVV10": -2.061, "r²SCAN": -1.892, "PBEsol": -1.815, "LDA": -2.166, "one-shot HSE06": -1.765}, {"member": "3 × (HCl taken up) on each face", "r²SCAN+rVV10": -1.61, "r²SCAN": -1.412, "PBEsol": -1.376, "LDA": -1.787, "one-shot HSE06": -1.272}], "agreement": {"margin": 0.03, "all methods": {"on_each_member's_sign": {"agree": 2, "disagree": 0}, "on_each_pair's_order": {"agree": 1, "disagree": 0}}, "r²SCAN against r²SCAN+rVV10": {"on_each_member's_sign": {"agree": 2, "disagree": 0}, "on_each_pair's_order": {"agree": 1, "disagree": 0}, "mean_difference": 0.184, "mean_absolute_difference_as_percent_of_the_mean_size": 10.0, "mean_absolute_difference_in_changes_between_members_as_percent_of_their_mean_size": 6.4}, "PBEsol against r²SCAN+rVV10": {"on_each_member's_sign": {"agree": 2, "disagree": 0}, "on_each_pair's_order": {"agree": 1, "disagree": 0}, "mean_difference": 0.24, "mean_absolute_difference_as_percent_of_the_mean_size": 13.1, "mean_absolute_difference_in_changes_between_members_as_percent_of_their_mean_size": 2.7}, "LDA against r²SCAN+rVV10": {"on_each_member's_sign": {"agree": 2, "disagree": 0}, "on_each_pair's_order": {"agree": 1, "disagree": 0}, "mean_difference": -0.141, "mean_absolute_difference_as_percent_of_the_mean_size": 7.7, "mean_absolute_difference_in_changes_between_members_as_percent_of_their_mean_size": 16.0}, "one-shot HSE06 against r²SCAN+rVV10": {"on_each_member's_sign": {"agree": 2, "disagree": 0}, "on_each_pair's_order": {"agree": 1, "disagree": 0}, "mean_difference": 0.317, "mean_absolute_difference_as_percent_of_the_mean_size": 17.3, "mean_absolute_difference_in_changes_between_members_as_percent_of_their_mean_size": 9.3}}}, {"quantity": "the mean surface energy of its two faces, against free NH3 at 0 K, in J/m²", "methods_and_checks": ["Single points, in VASP unless another code is named, on r²SCAN+rVV10 structures that the learned potential PET-MAD searched, at 0 K with static nuclei. One-shot HSE06 is HSE06's energy and levels on r²SCAN+rVV10's orbitals, without self-consistency. r²SCAN+rVV10's adsorption energies of water, with no vibrations, against 10 heats measured on oxides' powders: 39% off on average (our mark is 25%), and 10 are too large in size; the changes between them are 59% off (mark 50%), and 26 of 33 go the right way. This missed our marks. r²SCAN+rVV10's adsorption energies of water and ammonia, with no vibrations, against 6 from thermal desorption off single faces of TiO2 and MgO: 24% off on average (our mark is 25%), and 5 are too large in size; the changes between them are 40% off (mark 50%), and 6 of 6 go the right way. This met our marks. r²SCAN+rVV10's surface energies with water, against 7 measured on powders: 62% off on average (our mark is 25%), and 0 are too large in size; the changes between them are 92% off (mark 50%), and 13 of 17 go the right way. This missed our marks. A search with twice the effort, from another seed, found a lower form, by over 0.02 J/m², in 3 of 34 films with an ending or moved ions that keep their phase. The largest gain was 0.09 J/m², or 8% of their mean surface energy. The records give the forms so found, but a film with no such start may have missed as much."], "members": [{"member": "1 × (NH3 taken up) on each face", "r²SCAN+rVV10": 1.117, "r²SCAN": 0.937, "PBEsol": 0.861, "LDA": 0.98, "one-shot HSE06": 0.871}, {"member": "3 × (NH3 taken up) on each face", "r²SCAN+rVV10": 0.488, "r²SCAN": 0.427, "PBEsol": 0.329, "LDA": 0.192, "one-shot HSE06": 0.474}], "agreement": {"margin": 0.02, "all methods": {"on_each_member's_sign": {"agree": 2, "disagree": 0}, "on_each_pair's_order": {"agree": 1, "disagree": 0}}, "r²SCAN against r²SCAN+rVV10": {"on_each_member's_sign": {"agree": 2, "disagree": 0}, "on_each_pair's_order": {"agree": 1, "disagree": 0}, "mean_difference": -0.12, "mean_absolute_difference_as_percent_of_the_mean_size": 15.0, "mean_absolute_difference_in_changes_between_members_as_percent_of_their_mean_size": 18.9}, "PBEsol against r²SCAN+rVV10": {"on_each_member's_sign": {"agree": 2, "disagree": 0}, "on_each_pair's_order": {"agree": 1, "disagree": 0}, "mean_difference": -0.207, "mean_absolute_difference_as_percent_of_the_mean_size": 25.9, "mean_absolute_difference_in_changes_between_members_as_percent_of_their_mean_size": 15.4}, "LDA against r²SCAN+rVV10": {"on_each_member's_sign": {"agree": 2, "disagree": 0}, "on_each_pair's_order": {"agree": 1, "disagree": 0}, "mean_difference": -0.216, "mean_absolute_difference_as_percent_of_the_mean_size": 27.0, "mean_absolute_difference_in_changes_between_members_as_percent_of_their_mean_size": 25.3}, "one-shot HSE06 against r²SCAN+rVV10": {"on_each_member's_sign": {"agree": 2, "disagree": 0}, "on_each_pair's_order": {"agree": 1, "disagree": 0}, "mean_difference": -0.13, "mean_absolute_difference_as_percent_of_the_mean_size": 16.2, "mean_absolute_difference_in_changes_between_members_as_percent_of_their_mean_size": 36.9}}}, {"quantity": "the film's energy over the compound's usual crystal, against free NH3 at 0 K, in meV per cation", "methods_and_checks": ["Single points, in VASP unless another code is named, on r²SCAN+rVV10 structures that the learned potential PET-MAD searched, at 0 K with static nuclei. One-shot HSE06 is HSE06's energy and levels on r²SCAN+rVV10's orbitals, without self-consistency. r²SCAN+rVV10's adsorption energies of water, with no vibrations, against 10 heats measured on oxides' powders: 39% off on average (our mark is 25%), and 10 are too large in size; the changes between them are 59% off (mark 50%), and 26 of 33 go the right way. This missed our marks. r²SCAN+rVV10's adsorption energies of water and ammonia, with no vibrations, against 6 from thermal desorption off single faces of TiO2 and MgO: 24% off on average (our mark is 25%), and 5 are too large in size; the changes between them are 40% off (mark 50%), and 6 of 6 go the right way. This met our marks. r²SCAN+rVV10's surface energies with water, against 7 measured on powders: 62% off on average (our mark is 25%), and 0 are too large in size; the changes between them are 92% off (mark 50%), and 13 of 17 go the right way. This missed our marks. A search with twice the effort, from another seed, found a lower form, by over 0.02 J/m², in 3 of 34 films with an ending or moved ions that keep their phase. The largest gain was 0.09 J/m², or 8% of their mean surface energy. The records give the forms so found, but a film with no such start may have missed as much."], "members": [{"member": "1 × (NH3 taken up) on each face", "r²SCAN+rVV10": 341.6, "r²SCAN": 286.5, "PBEsol": 263.1, "LDA": 299.7, "one-shot HSE06": 266.2}, {"member": "3 × (NH3 taken up) on each face", "r²SCAN+rVV10": 149.3, "r²SCAN": 130.5, "PBEsol": 100.6, "LDA": 58.7, "one-shot HSE06": 144.8}], "agreement": {"margin": 3.0, "all methods": {"on_each_member's_sign": {"agree": 2, "disagree": 0}, "on_each_pair's_order": {"agree": 1, "disagree": 0}}, "r²SCAN against r²SCAN+rVV10": {"on_each_member's_sign": {"agree": 2, "disagree": 0}, "on_each_pair's_order": {"agree": 1, "disagree": 0}, "mean_difference": -37.0, "mean_absolute_difference_as_percent_of_the_mean_size": 15.1, "mean_absolute_difference_in_changes_between_members_as_percent_of_their_mean_size": 18.9}, "PBEsol against r²SCAN+rVV10": {"on_each_member's_sign": {"agree": 2, "disagree": 0}, "on_each_pair's_order": {"agree": 1, "disagree": 0}, "mean_difference": -63.6, "mean_absolute_difference_as_percent_of_the_mean_size": 25.9, "mean_absolute_difference_in_changes_between_members_as_percent_of_their_mean_size": 15.5}, "LDA against r²SCAN+rVV10": {"on_each_member's_sign": {"agree": 2, "disagree": 0}, "on_each_pair's_order": {"agree": 1, "disagree": 0}, "mean_difference": -66.3, "mean_absolute_difference_as_percent_of_the_mean_size": 27.0, "mean_absolute_difference_in_changes_between_members_as_percent_of_their_mean_size": 25.3}, "one-shot HSE06 against r²SCAN+rVV10": {"on_each_member's_sign": {"agree": 2, "disagree": 0}, "on_each_pair's_order": {"agree": 1, "disagree": 0}, "mean_difference": -40.0, "mean_absolute_difference_as_percent_of_the_mean_size": 16.3, "mean_absolute_difference_in_changes_between_members_as_percent_of_their_mean_size": 36.9}}}, {"quantity": "the energy of the change from the bare film, against free NH3 at 0 K, in eV for each (NH3 taken up)", "methods_and_checks": ["Single points, in VASP unless another code is named, on r²SCAN+rVV10 structures that the learned potential PET-MAD searched, at 0 K with static nuclei. One-shot HSE06 is HSE06's energy and levels on r²SCAN+rVV10's orbitals, without self-consistency. r²SCAN+rVV10's adsorption energies of water, with no vibrations, against 10 heats measured on oxides' powders: 39% off on average (our mark is 25%), and 10 are too large in size; the changes between them are 59% off (mark 50%), and 26 of 33 go the right way. This missed our marks. r²SCAN+rVV10's adsorption energies of water and ammonia, with no vibrations, against 6 from thermal desorption off single faces of TiO2 and MgO: 24% off on average (our mark is 25%), and 5 are too large in size; the changes between them are 40% off (mark 50%), and 6 of 6 go the right way. This met our marks. r²SCAN+rVV10's surface energies with water, against 7 measured on powders: 62% off on average (our mark is 25%), and 0 are too large in size; the changes between them are 92% off (mark 50%), and 13 of 17 go the right way. This missed our marks. A search with twice the effort, from another seed, found a lower form, by over 0.02 J/m², in 3 of 34 films with an ending or moved ions that keep their phase. The largest gain was 0.09 J/m², or 8% of their mean surface energy. The records give the forms so found, but a film with no such start may have missed as much."], "members": [{"member": "1 × (NH3 taken up) on each face", "r²SCAN+rVV10": -1.609, "r²SCAN": -1.448, "PBEsol": -1.465, "LDA": -1.829, "one-shot HSE06": -1.294}, {"member": "3 × (NH3 taken up) on each face", "r²SCAN+rVV10": -1.177, "r²SCAN": -1.002, "PBEsol": -1.03, "LDA": -1.413, "one-shot HSE06": -0.836}], "agreement": {"margin": 0.03, "all methods": {"on_each_member's_sign": {"agree": 2, "disagree": 0}, "on_each_pair's_order": {"agree": 1, "disagree": 0}}, "r²SCAN against r²SCAN+rVV10": {"on_each_member's_sign": {"agree": 2, "disagree": 0}, "on_each_pair's_order": {"agree": 1, "disagree": 0}, "mean_difference": 0.168, "mean_absolute_difference_as_percent_of_the_mean_size": 12.1, "mean_absolute_difference_in_changes_between_members_as_percent_of_their_mean_size": 3.2}, "PBEsol against r²SCAN+rVV10": {"on_each_member's_sign": {"agree": 2, "disagree": 0}, "on_each_pair's_order": {"agree": 1, "disagree": 0}, "mean_difference": 0.145, "mean_absolute_difference_as_percent_of_the_mean_size": 10.4, "mean_absolute_difference_in_changes_between_members_as_percent_of_their_mean_size": 0.7}, "LDA against r²SCAN+rVV10": {"on_each_member's_sign": {"agree": 2, "disagree": 0}, "on_each_pair's_order": {"agree": 1, "disagree": 0}, "mean_difference": -0.228, "mean_absolute_difference_as_percent_of_the_mean_size": 16.4, "mean_absolute_difference_in_changes_between_members_as_percent_of_their_mean_size": 3.7}, "one-shot HSE06 against r²SCAN+rVV10": {"on_each_member's_sign": {"agree": 2, "disagree": 0}, "on_each_pair's_order": {"agree": 1, "disagree": 0}, "mean_difference": 0.328, "mean_absolute_difference_as_percent_of_the_mean_size": 23.5, "mean_absolute_difference_in_changes_between_members_as_percent_of_their_mean_size": 6.0}}}, {"quantity": "the mean surface energy of its two faces, against free HF and H2O at 0 K, in J/m²", "methods_and_checks": ["Single points, in VASP unless another code is named, on r²SCAN+rVV10 structures that the learned potential PET-MAD searched, at 0 K with static nuclei. One-shot HSE06 is HSE06's energy and levels on r²SCAN+rVV10's orbitals, without self-consistency. It hasn't been checked against measurements. A search with twice the effort, from another seed, found a lower form, by over 0.02 J/m², in 3 of 34 films with an ending or moved ions that keep their phase. The largest gain was 0.09 J/m², or 8% of their mean surface energy. The records give the forms so found, but a film with no such start may have missed as much."], "members": [{"member": "1 × (O replaced by 2 F) on each face", "r²SCAN+rVV10": 0.833, "r²SCAN": 0.625, "PBEsol": 0.633, "LDA": 0.792, "one-shot HSE06": 0.576}, {"member": "2 × (O replaced by 2 F) on each face", "r²SCAN+rVV10": 0.169, "r²SCAN": -0.014, "PBEsol": 0.059, "LDA": 0.123, "one-shot HSE06": -0.004}, {"member": "4 × (O replaced by 2 F) on each face", "note": "It was cut through a plane of cations, which left at least one face grooved or stepped, with its outer plane only partly filled. Its layers here are equal groups of cations in order of their heights as cut, and one may span two planes. It lies on another cut of the crystal than the one that breaks the fewest bonds, on which it ended higher or left its phase. Like films may lie on either cut, and a difference between them can be mainly due to that. The bare film that its change counts from lies on another cut of the crystal, so that change includes rearranging the film from one cut to the other. Its cut leaves two unlike faces.", "r²SCAN+rVV10": -0.852, "r²SCAN": -1.034, "PBEsol": -0.813, "LDA": -0.866, "one-shot HSE06": -0.926}], "agreement": {"margin": 0.02, "all methods": {"on_each_member's_sign": {"agree": 2, "disagree": 0, "too_close_to_tell": 1}, "on_each_pair's_order": {"agree": 3, "disagree": 0}}, "r²SCAN against r²SCAN+rVV10": {"on_each_member's_sign": {"agree": 2, "disagree": 0, "too_close_to_tell": 1}, "on_each_pair's_order": {"agree": 3, "disagree": 0}, "mean_difference": -0.191, "mean_absolute_difference_as_percent_of_the_mean_size": 30.9, "mean_absolute_difference_in_changes_between_members_as_percent_of_their_mean_size": 1.5}, "PBEsol against r²SCAN+rVV10": {"on_each_member's_sign": {"agree": 3, "disagree": 0}, "on_each_pair's_order": {"agree": 3, "disagree": 0}, "mean_difference": -0.0903, "mean_absolute_difference_as_percent_of_the_mean_size": 18.8, "mean_absolute_difference_in_changes_between_members_as_percent_of_their_mean_size": 14.2}, "LDA against r²SCAN+rVV10": {"on_each_member's_sign": {"agree": 3, "disagree": 0}, "on_each_pair's_order": {"agree": 3, "disagree": 0}, "mean_difference": -0.0337, "mean_absolute_difference_as_percent_of_the_mean_size": 5.4, "mean_absolute_difference_in_changes_between_members_as_percent_of_their_mean_size": 1.9}, "one-shot HSE06 against r²SCAN+rVV10": {"on_each_member's_sign": {"agree": 2, "disagree": 0, "too_close_to_tell": 1}, "on_each_pair's_order": {"agree": 3, "disagree": 0}, "mean_difference": -0.168, "mean_absolute_difference_as_percent_of_the_mean_size": 27.2, "mean_absolute_difference_in_changes_between_members_as_percent_of_their_mean_size": 10.9}}}, {"quantity": "the film's energy over the compound's usual crystal, against free HF and H2O at 0 K, in meV per cation", "methods_and_checks": ["Single points, in VASP unless another code is named, on r²SCAN+rVV10 structures that the learned potential PET-MAD searched, at 0 K with static nuclei. One-shot HSE06 is HSE06's energy and levels on r²SCAN+rVV10's orbitals, without self-consistency. It hasn't been checked against measurements. A search with twice the effort, from another seed, found a lower form, by over 0.02 J/m², in 3 of 34 films with an ending or moved ions that keep their phase. The largest gain was 0.09 J/m², or 8% of their mean surface energy. The records give the forms so found, but a film with no such start may have missed as much."], "members": [{"member": "1 × (O replaced by 2 F) on each face", "r²SCAN+rVV10": 254.6, "r²SCAN": 191.0, "PBEsol": 193.7, "LDA": 242.1, "one-shot HSE06": 176.0}, {"member": "2 × (O replaced by 2 F) on each face", "r²SCAN+rVV10": 51.6, "r²SCAN": -4.4, "PBEsol": 17.9, "LDA": 37.6, "one-shot HSE06": -1.2}, {"member": "4 × (O replaced by 2 F) on each face", "note": "It was cut through a plane of cations, which left at least one face grooved or stepped, with its outer plane only partly filled. Its layers here are equal groups of cations in order of their heights as cut, and one may span two planes. It lies on another cut of the crystal than the one that breaks the fewest bonds, on which it ended higher or left its phase. Like films may lie on either cut, and a difference between them can be mainly due to that. The bare film that its change counts from lies on another cut of the crystal, so that change includes rearranging the film from one cut to the other. Its cut leaves two unlike faces.", "r²SCAN+rVV10": -260.4, "r²SCAN": -316.1, "PBEsol": -248.4, "LDA": -264.9, "one-shot HSE06": -283.1}], "agreement": {"margin": 3.0, "all methods": {"on_each_member's_sign": {"agree": 2, "disagree": 1}, "on_each_pair's_order": {"agree": 3, "disagree": 0}}, "r²SCAN against r²SCAN+rVV10": {"on_each_member's_sign": {"agree": 2, "disagree": 1}, "on_each_pair's_order": {"agree": 3, "disagree": 0}, "mean_difference": -58.4, "mean_absolute_difference_as_percent_of_the_mean_size": 30.9, "mean_absolute_difference_in_changes_between_members_as_percent_of_their_mean_size": 1.5}, "PBEsol against r²SCAN+rVV10": {"on_each_member's_sign": {"agree": 3, "disagree": 0}, "on_each_pair's_order": {"agree": 3, "disagree": 0}, "mean_difference": -27.5, "mean_absolute_difference_as_percent_of_the_mean_size": 18.8, "mean_absolute_difference_in_changes_between_members_as_percent_of_their_mean_size": 14.2}, "LDA against r²SCAN+rVV10": {"on_each_member's_sign": {"agree": 3, "disagree": 0}, "on_each_pair's_order": {"agree": 3, "disagree": 0}, "mean_difference": -10.3, "mean_absolute_difference_as_percent_of_the_mean_size": 5.5, "mean_absolute_difference_in_changes_between_members_as_percent_of_their_mean_size": 1.8}, "one-shot HSE06 against r²SCAN+rVV10": {"on_each_member's_sign": {"agree": 2, "disagree": 0, "too_close_to_tell": 1}, "on_each_pair's_order": {"agree": 3, "disagree": 0}, "mean_difference": -51.4, "mean_absolute_difference_as_percent_of_the_mean_size": 27.2, "mean_absolute_difference_in_changes_between_members_as_percent_of_their_mean_size": 10.9}}}, {"quantity": "the energy of the change from the bare film, against free HF and H2O at 0 K, in eV for each (O replaced by 2 F)", "methods_and_checks": ["Single points, in VASP unless another code is named, on r²SCAN+rVV10 structures that the learned potential PET-MAD searched, at 0 K with static nuclei. One-shot HSE06 is HSE06's energy and levels on r²SCAN+rVV10's orbitals, without self-consistency. It hasn't been checked against measurements. A search with twice the effort, from another seed, found a lower form, by over 0.02 J/m², in 3 of 34 films with an ending or moved ions that keep their phase. The largest gain was 0.09 J/m², or 8% of their mean surface energy. The records give the forms so found, but a film with no such start may have missed as much."], "members": [{"member": "1 × (O replaced by 2 F) on each face", "r²SCAN+rVV10": -2.479, "r²SCAN": -2.403, "PBEsol": -2.159, "LDA": -2.405, "one-shot HSE06": -2.196}, {"member": "2 × (O replaced by 2 F) on each face", "r²SCAN+rVV10": -2.255, "r²SCAN": -2.178, "PBEsol": -1.958, "LDA": -2.225, "one-shot HSE06": -1.984}, {"member": "4 × (O replaced by 2 F) on each face", "note": "It was cut through a plane of cations, which left at least one face grooved or stepped, with its outer plane only partly filled. Its layers here are equal groups of cations in order of their heights as cut, and one may span two planes. It lies on another cut of the crystal than the one that breaks the fewest bonds, on which it ended higher or left its phase. Like films may lie on either cut, and a difference between them can be mainly due to that. The bare film that its change counts from lies on another cut of the crystal, so that change includes rearranging the film from one cut to the other. Its cut leaves two unlike faces.", "r²SCAN+rVV10": -1.907, "r²SCAN": -1.868, "PBEsol": -1.645, "LDA": -1.869, "one-shot HSE06": -1.697}], "agreement": {"margin": 0.03, "all methods": {"on_each_member's_sign": {"agree": 3, "disagree": 0}, "on_each_pair's_order": {"agree": 3, "disagree": 0}}, "r²SCAN against r²SCAN+rVV10": {"on_each_member's_sign": {"agree": 3, "disagree": 0}, "on_each_pair's_order": {"agree": 3, "disagree": 0}, "mean_difference": 0.064, "mean_absolute_difference_as_percent_of_the_mean_size": 2.9, "mean_absolute_difference_in_changes_between_members_as_percent_of_their_mean_size": 6.6}, "PBEsol against r²SCAN+rVV10": {"on_each_member's_sign": {"agree": 3, "disagree": 0}, "on_each_pair's_order": {"agree": 3, "disagree": 0}, "mean_difference": 0.293, "mean_absolute_difference_as_percent_of_the_mean_size": 13.2, "mean_absolute_difference_in_changes_between_members_as_percent_of_their_mean_size": 10.1}, "LDA against r²SCAN+rVV10": {"on_each_member's_sign": {"agree": 3, "disagree": 0}, "on_each_pair's_order": {"agree": 3, "disagree": 0}, "mean_difference": 0.0473, "mean_absolute_difference_as_percent_of_the_mean_size": 2.1, "mean_absolute_difference_in_changes_between_members_as_percent_of_their_mean_size": 7.7}, "one-shot HSE06 against r²SCAN+rVV10": {"on_each_member's_sign": {"agree": 3, "disagree": 0}, "on_each_pair's_order": {"agree": 3, "disagree": 0}, "mean_difference": 0.255, "mean_absolute_difference_as_percent_of_the_mean_size": 11.5, "mean_absolute_difference_in_changes_between_members_as_percent_of_their_mean_size": 12.8}}}, {"quantity": "the mean surface energy of its two faces, against free NH3 and H2O at 0 K, in J/m²", "methods_and_checks": ["Single points, in VASP unless another code is named, on r²SCAN+rVV10 structures that the learned potential PET-MAD searched, at 0 K with static nuclei. One-shot HSE06 is HSE06's energy and levels on r²SCAN+rVV10's orbitals, without self-consistency. It hasn't been checked against measurements. A search with twice the effort, from another seed, found a lower form, by over 0.02 J/m², in 3 of 34 films with an ending or moved ions that keep their phase. The largest gain was 0.09 J/m², or 8% of their mean surface energy. The records give the forms so found, but a film with no such start may have missed as much."], "members": [{"member": "2 × (O replaced by NH) on each face", "r²SCAN+rVV10": 2.274, "r²SCAN": 2.063, "PBEsol": 1.905, "LDA": 2.144, "one-shot HSE06": 1.893}, {"member": "4 × (O replaced by NH) on each face", "r²SCAN+rVV10": 3.069, "r²SCAN": 2.879, "PBEsol": 2.652, "LDA": 2.894, "one-shot HSE06": 2.649}, {"member": "1 × (3 O replaced by 2 N) on each face", "r²SCAN+rVV10": 3.369, "r²SCAN": 3.101, "PBEsol": 2.866, "LDA": 3.258, "one-shot HSE06": 2.838}], "agreement": {"margin": 0.02, "all methods": {"on_each_member's_sign": {"agree": 3, "disagree": 0}, "on_each_pair's_order": {"agree": 3, "disagree": 0}}, "r²SCAN against r²SCAN+rVV10": {"on_each_member's_sign": {"agree": 3, "disagree": 0}, "on_each_pair's_order": {"agree": 3, "disagree": 0}, "mean_difference": -0.223, "mean_absolute_difference_as_percent_of_the_mean_size": 7.7, "mean_absolute_difference_in_changes_between_members_as_percent_of_their_mean_size": 7.1}, "PBEsol against r²SCAN+rVV10": {"on_each_member's_sign": {"agree": 3, "disagree": 0}, "on_each_pair's_order": {"agree": 3, "disagree": 0}, "mean_difference": -0.43, "mean_absolute_difference_as_percent_of_the_mean_size": 14.8, "mean_absolute_difference_in_changes_between_members_as_percent_of_their_mean_size": 12.2}, "LDA against r²SCAN+rVV10": {"on_each_member's_sign": {"agree": 3, "disagree": 0}, "on_each_pair's_order": {"agree": 3, "disagree": 0}, "mean_difference": -0.139, "mean_absolute_difference_as_percent_of_the_mean_size": 4.8, "mean_absolute_difference_in_changes_between_members_as_percent_of_their_mean_size": 5.8}, "one-shot HSE06 against r²SCAN+rVV10": {"on_each_member's_sign": {"agree": 3, "disagree": 0}, "on_each_pair's_order": {"agree": 3, "disagree": 0}, "mean_difference": -0.444, "mean_absolute_difference_as_percent_of_the_mean_size": 15.3, "mean_absolute_difference_in_changes_between_members_as_percent_of_their_mean_size": 13.7}}}, {"quantity": "the film's energy over the compound's usual crystal, against free NH3 and H2O at 0 K, in meV per cation", "methods_and_checks": ["Single points, in VASP unless another code is named, on r²SCAN+rVV10 structures that the learned potential PET-MAD searched, at 0 K with static nuclei. One-shot HSE06 is HSE06's energy and levels on r²SCAN+rVV10's orbitals, without self-consistency. It hasn't been checked against measurements. A search with twice the effort, from another seed, found a lower form, by over 0.02 J/m², in 3 of 34 films with an ending or moved ions that keep their phase. The largest gain was 0.09 J/m², or 8% of their mean surface energy. The records give the forms so found, but a film with no such start may have missed as much."], "members": [{"member": "2 × (O replaced by NH) on each face", "r²SCAN+rVV10": 695.2, "r²SCAN": 630.7, "PBEsol": 582.4, "LDA": 655.6, "one-shot HSE06": 578.7}, {"member": "4 × (O replaced by NH) on each face", "r²SCAN+rVV10": 938.3, "r²SCAN": 880.4, "PBEsol": 811.0, "LDA": 884.8, "one-shot HSE06": 809.9}, {"member": "1 × (3 O replaced by 2 N) on each face", "r²SCAN+rVV10": 1030.1, "r²SCAN": 948.0, "PBEsol": 876.3, "LDA": 996.2, "one-shot HSE06": 867.7}], "agreement": {"margin": 3.0, "all methods": {"on_each_member's_sign": {"agree": 3, "disagree": 0}, "on_each_pair's_order": {"agree": 3, "disagree": 0}}, "r²SCAN against r²SCAN+rVV10": {"on_each_member's_sign": {"agree": 3, "disagree": 0}, "on_each_pair's_order": {"agree": 3, "disagree": 0}, "mean_difference": -68.2, "mean_absolute_difference_as_percent_of_the_mean_size": 7.7, "mean_absolute_difference_in_changes_between_members_as_percent_of_their_mean_size": 7.2}, "PBEsol against r²SCAN+rVV10": {"on_each_member's_sign": {"agree": 3, "disagree": 0}, "on_each_pair's_order": {"agree": 3, "disagree": 0}, "mean_difference": -131.0, "mean_absolute_difference_as_percent_of_the_mean_size": 14.8, "mean_absolute_difference_in_changes_between_members_as_percent_of_their_mean_size": 12.2}, "LDA against r²SCAN+rVV10": {"on_each_member's_sign": {"agree": 3, "disagree": 0}, "on_each_pair's_order": {"agree": 3, "disagree": 0}, "mean_difference": -42.3, "mean_absolute_difference_as_percent_of_the_mean_size": 4.8, "mean_absolute_difference_in_changes_between_members_as_percent_of_their_mean_size": 5.9}, "one-shot HSE06 against r²SCAN+rVV10": {"on_each_member's_sign": {"agree": 3, "disagree": 0}, "on_each_pair's_order": {"agree": 3, "disagree": 0}, "mean_difference": -136.0, "mean_absolute_difference_as_percent_of_the_mean_size": 15.3, "mean_absolute_difference_in_changes_between_members_as_percent_of_their_mean_size": 13.7}}}, {"quantity": "the energy of the change from the bare film, against free NH3 and H2O at 0 K, in eV for each (O replaced by NH)", "methods_and_checks": ["Single points, in VASP unless another code is named, on r²SCAN+rVV10 structures that the learned potential PET-MAD searched, at 0 K with static nuclei. One-shot HSE06 is HSE06's energy and levels on r²SCAN+rVV10's orbitals, without self-consistency. It hasn't been checked against measurements. A search with twice the effort, from another seed, found a lower form, by over 0.02 J/m², in 3 of 34 films with an ending or moved ions that keep their phase. The largest gain was 0.09 J/m², or 8% of their mean surface energy. The records give the forms so found, but a film with no such start may have missed as much."], "members": [{"member": "2 × (O replaced by NH) on each face", "r²SCAN+rVV10": 0.963, "r²SCAN": 0.997, "PBEsol": 0.864, "LDA": 0.865, "one-shot HSE06": 0.915}, {"member": "4 × (O replaced by NH) on each face", "r²SCAN+rVV10": 1.09, "r²SCAN": 1.123, "PBEsol": 1.004, "LDA": 1.005, "one-shot HSE06": 1.036}], "agreement": {"margin": 0.03, "all methods": {"on_each_member's_sign": {"agree": 2, "disagree": 0}, "on_each_pair's_order": {"agree": 1, "disagree": 0}}, "r²SCAN against r²SCAN+rVV10": {"on_each_member's_sign": {"agree": 2, "disagree": 0}, "on_each_pair's_order": {"agree": 1, "disagree": 0}, "mean_difference": 0.0335, "mean_absolute_difference_as_percent_of_the_mean_size": 3.3, "mean_absolute_difference_in_changes_between_members_as_percent_of_their_mean_size": 0.8}, "PBEsol against r²SCAN+rVV10": {"on_each_member's_sign": {"agree": 2, "disagree": 0}, "on_each_pair's_order": {"agree": 1, "disagree": 0}, "mean_difference": -0.0925, "mean_absolute_difference_as_percent_of_the_mean_size": 9.0, "mean_absolute_difference_in_changes_between_members_as_percent_of_their_mean_size": 10.2}, "LDA against r²SCAN+rVV10": {"on_each_member's_sign": {"agree": 2, "disagree": 0}, "on_each_pair's_order": {"agree": 1, "disagree": 0}, "mean_difference": -0.0915, "mean_absolute_difference_as_percent_of_the_mean_size": 8.9, "mean_absolute_difference_in_changes_between_members_as_percent_of_their_mean_size": 10.2}, "one-shot HSE06 against r²SCAN+rVV10": {"on_each_member's_sign": {"agree": 2, "disagree": 0}, "on_each_pair's_order": {"agree": 1, "disagree": 0}, "mean_difference": -0.051, "mean_absolute_difference_as_percent_of_the_mean_size": 5.0, "mean_absolute_difference_in_changes_between_members_as_percent_of_their_mean_size": 4.7}}}, {"quantity": "the mean surface energy of its two faces, against free O2 at 0 K, in J/m²", "methods_and_checks": ["Single points, in VASP unless another code is named, on r²SCAN+rVV10 structures that the learned potential PET-MAD searched, at 0 K with static nuclei. One-shot HSE06 is HSE06's energy and levels on r²SCAN+rVV10's orbitals, without self-consistency. It hasn't been checked against measurements. A search with twice the effort, from another seed, found a lower form, by over 0.02 J/m², in 3 of 34 films with an ending or moved ions that keep their phase. The largest gain was 0.09 J/m², or 8% of their mean surface energy. The records give the forms so found, but a film with no such start may have missed as much."], "members": [{"member": "1 × (O added as a peroxide) on each face", "r²SCAN+rVV10": 1.711, "r²SCAN": 1.515, "PBEsol": 1.397, "LDA": 1.53, "one-shot HSE06": 1.448}, {"member": "4 × (O added as a peroxide) on each face", "r²SCAN+rVV10": 2.128, "r²SCAN": 2.043, "PBEsol": 1.746, "LDA": 1.538, "one-shot HSE06": 2.126}], "agreement": {"margin": 0.02, "all methods": {"on_each_member's_sign": {"agree": 2, "disagree": 0}, "on_each_pair's_order": {"agree": 0, "disagree": 0, "too_close_to_tell": 1}}, "r²SCAN against r²SCAN+rVV10": {"on_each_member's_sign": {"agree": 2, "disagree": 0}, "on_each_pair's_order": {"agree": 1, "disagree": 0}, "mean_difference": -0.141, "mean_absolute_difference_as_percent_of_the_mean_size": 7.3, "mean_absolute_difference_in_changes_between_members_as_percent_of_their_mean_size": 26.6}, "PBEsol against r²SCAN+rVV10": {"on_each_member's_sign": {"agree": 2, "disagree": 0}, "on_each_pair's_order": {"agree": 1, "disagree": 0}, "mean_difference": -0.348, "mean_absolute_difference_as_percent_of_the_mean_size": 18.1, "mean_absolute_difference_in_changes_between_members_as_percent_of_their_mean_size": 16.3}, "LDA against r²SCAN+rVV10": {"on_each_member's_sign": {"agree": 2, "disagree": 0}, "on_each_pair's_order": {"agree": 0, "disagree": 0, "too_close_to_tell": 1}, "mean_difference": -0.386, "mean_absolute_difference_as_percent_of_the_mean_size": 20.1, "mean_absolute_difference_in_changes_between_members_as_percent_of_their_mean_size": 98.1}, "one-shot HSE06 against r²SCAN+rVV10": {"on_each_member's_sign": {"agree": 2, "disagree": 0}, "on_each_pair's_order": {"agree": 1, "disagree": 0}, "mean_difference": -0.133, "mean_absolute_difference_as_percent_of_the_mean_size": 6.9, "mean_absolute_difference_in_changes_between_members_as_percent_of_their_mean_size": 62.6}}}, {"quantity": "the film's energy over the compound's usual crystal, against free O2 at 0 K, in meV per cation", "methods_and_checks": ["Single points, in VASP unless another code is named, on r²SCAN+rVV10 structures that the learned potential PET-MAD searched, at 0 K with static nuclei. One-shot HSE06 is HSE06's energy and levels on r²SCAN+rVV10's orbitals, without self-consistency. It hasn't been checked against measurements. A search with twice the effort, from another seed, found a lower form, by over 0.02 J/m², in 3 of 34 films with an ending or moved ions that keep their phase. The largest gain was 0.09 J/m², or 8% of their mean surface energy. The records give the forms so found, but a film with no such start may have missed as much."], "members": [{"member": "1 × (O added as a peroxide) on each face", "r²SCAN+rVV10": 523.1, "r²SCAN": 463.1, "PBEsol": 427.1, "LDA": 467.8, "one-shot HSE06": 442.6}, {"member": "4 × (O added as a peroxide) on each face", "r²SCAN+rVV10": 650.6, "r²SCAN": 624.6, "PBEsol": 533.8, "LDA": 470.3, "one-shot HSE06": 650.2}], "agreement": {"margin": 3.0, "all methods": {"on_each_member's_sign": {"agree": 2, "disagree": 0}, "on_each_pair's_order": {"agree": 0, "disagree": 0, "too_close_to_tell": 1}}, "r²SCAN against r²SCAN+rVV10": {"on_each_member's_sign": {"agree": 2, "disagree": 0}, "on_each_pair's_order": {"agree": 1, "disagree": 0}, "mean_difference": -43.0, "mean_absolute_difference_as_percent_of_the_mean_size": 7.3, "mean_absolute_difference_in_changes_between_members_as_percent_of_their_mean_size": 26.7}, "PBEsol against r²SCAN+rVV10": {"on_each_member's_sign": {"agree": 2, "disagree": 0}, "on_each_pair's_order": {"agree": 1, "disagree": 0}, "mean_difference": -106.0, "mean_absolute_difference_as_percent_of_the_mean_size": 18.1, "mean_absolute_difference_in_changes_between_members_as_percent_of_their_mean_size": 16.3}, "LDA against r²SCAN+rVV10": {"on_each_member's_sign": {"agree": 2, "disagree": 0}, "on_each_pair's_order": {"agree": 0, "disagree": 0, "too_close_to_tell": 1}, "mean_difference": -118.0, "mean_absolute_difference_as_percent_of_the_mean_size": 20.1, "mean_absolute_difference_in_changes_between_members_as_percent_of_their_mean_size": 98.0}, "one-shot HSE06 against r²SCAN+rVV10": {"on_each_member's_sign": {"agree": 2, "disagree": 0}, "on_each_pair's_order": {"agree": 1, "disagree": 0}, "mean_difference": -40.4, "mean_absolute_difference_as_percent_of_the_mean_size": 6.9, "mean_absolute_difference_in_changes_between_members_as_percent_of_their_mean_size": 62.8}}}, {"quantity": "the energy of the change from the bare film, against free O2 at 0 K, in eV for each (O added as a peroxide)", "methods_and_checks": ["Single points, in VASP unless another code is named, on r²SCAN+rVV10 structures that the learned potential PET-MAD searched, at 0 K with static nuclei. One-shot HSE06 is HSE06's energy and levels on r²SCAN+rVV10's orbitals, without self-consistency. It hasn't been checked against measurements. A search with twice the effort, from another seed, found a lower form, by over 0.02 J/m², in 3 of 34 films with an ending or moved ions that keep their phase. The largest gain was 0.09 J/m², or 8% of their mean surface energy. The records give the forms so found, but a film with no such start may have missed as much."], "members": [{"member": "1 × (O added as a peroxide) on each face", "r²SCAN+rVV10": 0.206, "r²SCAN": 0.319, "PBEsol": 0.175, "LDA": -0.148, "one-shot HSE06": 0.47}, {"member": "4 × (O added as a peroxide) on each face", "r²SCAN+rVV10": 0.37, "r²SCAN": 0.483, "PBEsol": 0.311, "LDA": -0.031, "one-shot HSE06": 0.636}], "agreement": {"margin": 0.03, "all methods": {"on_each_member's_sign": {"agree": 0, "disagree": 2}, "on_each_pair's_order": {"agree": 1, "disagree": 0}}, "r²SCAN against r²SCAN+rVV10": {"on_each_member's_sign": {"agree": 2, "disagree": 0}, "on_each_pair's_order": {"agree": 1, "disagree": 0}, "mean_difference": 0.113, "mean_absolute_difference_as_percent_of_the_mean_size": 39.2, "mean_absolute_difference_in_changes_between_members_as_percent_of_their_mean_size": 0.0}, "PBEsol against r²SCAN+rVV10": {"on_each_member's_sign": {"agree": 2, "disagree": 0}, "on_each_pair's_order": {"agree": 1, "disagree": 0}, "mean_difference": -0.045, "mean_absolute_difference_as_percent_of_the_mean_size": 15.6, "mean_absolute_difference_in_changes_between_members_as_percent_of_their_mean_size": 17.1}, "LDA against r²SCAN+rVV10": {"on_each_member's_sign": {"agree": 0, "disagree": 2}, "on_each_pair's_order": {"agree": 1, "disagree": 0}, "mean_difference": -0.378, "mean_absolute_difference_as_percent_of_the_mean_size": 131.1, "mean_absolute_difference_in_changes_between_members_as_percent_of_their_mean_size": 28.7}, "one-shot HSE06 against r²SCAN+rVV10": {"on_each_member's_sign": {"agree": 2, "disagree": 0}, "on_each_pair's_order": {"agree": 1, "disagree": 0}, "mean_difference": 0.265, "mean_absolute_difference_as_percent_of_the_mean_size": 92.0, "mean_absolute_difference_in_changes_between_members_as_percent_of_their_mean_size": 1.2}}}]}